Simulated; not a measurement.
{"formula": "PbS", "space_group": "Fm-3m", "property": "the elastic constants, and the bulk, shear and Young's moduli", "method": {"name": "small strains, starting from the crystal as relaxed in optB88-vdW", "program": "VASP 6.6.1", "run_in": "optB88-vdW", "as_run": ["VASP strained the relaxed crystal, in optB88-vdW."], "in_general": "The cell is strained slightly along each independent direction, its atoms are relaxed, and the elastic constants are read from the stresses, in the ground state's own method and magnetic order. The moduli are Hill's means for a dense polycrystal at 0 K. They say how a perfect crystal gives at first, and nothing of when it yields or breaks. Our DFT code, VASP or ABINIT gives the forces and stresses, and our own scripts fit the constants to them. Outside our DFT code they also relax the atoms, and they correct VASP's stress for its cutoff."}, "notes": ["VASP strained the relaxed crystal, in optB88-vdW."], "structure": {"cell": {"a": 5.994}, "sites": [["Pb", "4a", 0, 0, 0], ["S", "4b", 0.5, 0.5, 0.5]], "relaxed_in": "optB88-vdW", "starting_structure": "a measured one from the Crystallography Open Database"}, "values": {"bulk_modulus_in_GPa": 56, "shear_modulus_in_GPa": 31, "Young's_modulus_in_GPa": 78}, "notes_on_the_results": {"notes": ["Elastic constants in GPa (atoms relaxed under strains of about 1%): C₁₁ = 136, C₁₂ = 15.9, C₄₄ = 19.2.", "A polycrystal, by Hill's mean: bulk modulus 55.8 GPa, shear modulus 31.0 GPa, Young's modulus 78.4 GPa, Poisson's ratio 0.27."]}, "run_times": {"this_calculation": ["The learned potential PET-OMat, finite-difference Hessian to precondition DFT's relaxation, 2 runs (2 atoms): 1 s each on 4 vCPUs.", "VASP, optB88-vdW relaxation in a fixed cell for the elastic constants, 2 runs (2 atoms, 7×7×7 k-mesh, 1 step): 18 to 23 s each on 16 vCPUs.", "Together these used 11 vCPU-minutes."]}}